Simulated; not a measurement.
{"formula": "RaWN3", "space_group": "C2/m", "property": "relaxed structure and formation energy", "method": {"name": "r²SCAN", "program": "our DFT code", "known_error": "On compounds other than oxides and halides in our tests, it missed measured formation enthalpies by 0.06 eV per atom and volumes by 1.6% on average."}, "notes": ["A learned potential took the relaxation's first steps, and DFT finished it. No distortion of lower symmetry was looked for, except any that an order of spins or orbitals brings, so the crystal may be unstable against one.", "The values with spin–orbit coupling rest on a further run, with no atom moved. All the others leave it out. In our tests on six compounds, our DFT code and VASP differed by 0.01 eV per atom on average in the coupling's effect on the formation energy.", "The hull is built from a list of measured and predicted phases of these elements, in the same method. Most of those were relaxed by a learned potential and then loosely by DFT, which in a few left the potential's cell as it was.", "In our tests the cohesive energies of 22 transition metals missed by 0.4 eV per atom on average, and a compound carries its elements' errors in proportion.", "A label such as N1 counts that element's sites, in the structure's order.", "The formation energy is relative to bcc Ra, bcc W and N₂ molecules.", "Nearly all the compounds of Ra from which the hull is built are copies of like elements' compounds, so a missing competing phase is likelier than usual.", "Radium has no stable isotope, so this crystal is radioactive.", "The gap in r²SCAN is typically 20 to 30% too narrow, by our tests."], "structure": {"cell": {"a": 13.785, "b": 3.942, "c": 6.695, "beta": 105.08}, "sites": [["Ra", "4i", 0.1025, 0, 0.3164], ["W", "4i", 0.3386, 0, 0.1154], ["N", "4i", 0.1902, 0, 0.9753], ["N", "4i", 0.3552, 0, 0.389], ["N", "4i", 0.4652, 0, 0.0521]], "relaxed_in": "r²SCAN", "before_relaxation": {"source": "a guess, made by putting other elements into another crystal's structure, with its cell estimated from like compounds, by learned potentials and a fit to DFT's volumes", "space_group": "C2/m", "cell": {"a": 13.826, "b": 4.071, "c": 6.678, "beta": 107.05}, "sites": [["Ra", "4i", 0.1005, 0, 0.321], ["W", "4i", 0.3379, 0, 0.11], ["N", "4i", 0.1874, 0, 0.9704], ["N", "4i", 0.3663, 0, 0.3873], ["N", "4i", 0.4596, 0, 0.0301]]}}, "values": {"formation_energy_eV_per_atom": -0.708, "energy_above_hull_meV_per_atom": 43, "cohesive_energy_eV_per_atom": 5.47, "band_gap_eV": 1.46, "gap_is_direct": false, "least_direct_gap_eV": 1.51, "density_g_per_cm3": 8.54, "volume_Å3_per_atom": 17.56, "magnetic_order": "none", "formation_energy_with_spin_orbit_eV_per_atom": -0.695, "band_gap_with_spin_orbit_eV": 1.44, "least_direct_gap_with_spin_orbit_eV": 1.48, "dimensions_of_bonding": 3, "is_polar": false, "nearest_neighbours_Å": {"N–N": 1.32, "W–N": 1.79, "Ra–N": 2.74}, "neighbours": {"Ra": "8 N at 2.74 to 3.39 Å [3 more N at 4.00 to 4.07 Å]", "W": "5 N at 1.79 to 2.07 Å and 2 W at 3.21 Å [WN₅ square pyramid]", "N1": "3 W (1 at 2.02 and 2 at 2.07 Å) and 1 Ra at 2.85 Å", "N2": "1 W at 1.79 Å and 3 Ra (2 at 2.74 and 1 at 3.39 Å)", "N3": "1 N at 1.32 Å, 1 W at 1.90 Å (N–N–W 162°) and 4 Ra (2 at 2.98 and 2 at 3.11 Å)"}, "shortest_distances_of_other_pairs_Å": {"Ra–W": 3.76, "Ra–Ra": 3.94}, "lowest_mixture_of_other_formulas": [{"formula": "Ra2W2N5", "space_group": "C2/m", "share_of_atoms": 0.9, "formation_energy_eV_per_atom": -0.833, "structure_is_by_analogy": true}, {"formula": "N2", "space_group": "Pa-3", "share_of_atoms": 0.1, "formation_energy_eV_per_atom": -0.016, "structure_is_from": "the Materials Project"}], "energy_above_that_mixture_meV_per_atom": 43}, "notes_on_the_results": {"notes": ["Through its 8 N, Ra shares faces with 3 Ra, edges with 4 Ra and 3 W, and corners with 4 W. Through its 5 N, W shares edges with 3 Ra and 2 W, and corners with 4 Ra and 2 W (W–N–W 144°).", "Another structure of this formula, one built by analogy with a form of BaWN₃, in space group P2_1/c, lies 17 meV per atom below the crystal. That structure has a formation energy of −0.725 eV per atom and 17.9 Å³ per atom, and is listed with 20 atoms in its primitive cell. On its own mesh of k-points, that structure's gap is 1.7 eV in r²SCAN.", "The relaxed crystal is itself among the listed phases, one built by analogy with a form of BaWN₃.", "No moments survive from a start with parallel spins.", "The band gap is indirect, from a point near k = (0.47, 0, −0.24) to Γ. At their nearest, the two edges' k-points lie 0.27 Å⁻¹ apart. The least direct gap lies at a point near k = (0.36, 0, −0.19). Here k is in the reciprocal axes of the conventional cell."]}, "run_times": {"relaxation_and_ground_state": ["The learned potential PET-MAD, first guess at the structure, which DFT may not use (10 atoms): 14 s on 4 vCPUs (Intel Xeon).", "Our DFT code, r²SCAN single point, 3 runs (10 atoms): from 12 s (36 k-points) to 71 s (72 k-points, spin-polarised) on 4 vCPUs (Intel Xeon), summing to 2.1 min.", "Our DFT code, r²SCAN relaxation (10 atoms, 72 k-points, 11 steps): 2.6 min on 4 vCPUs (Intel Xeon).", "Our DFT code, r²SCAN single point with band energies, 3 runs (10 atoms, 72 k-points): from 21 s (bands at 11 k-points) to 31 s (bands at 87 k-points) on 4 vCPUs (Intel Xeon), summing to 80 s.", "Our DFT code, r²SCAN+SOC single point with band energies (10 atoms, 36 k-points, bands at 12 k-points): 23 s on 16 vCPUs (Intel Xeon).", "Together these used 31 vCPU-minutes."]}}